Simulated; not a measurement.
{"material": "amorphous SiO₂/largely crystalline HfO₂ with an oxide layer of 50% Ba and 50% Ca", "family": "dipole layers between amorphous silica and largely crystalline hafnia", "design": {"dopant": "Ca", "codopant": "Ba", "share": 50}, "added_cations_1e14_per_cm2": {"Ba": 3.63, "Ca": 3.63}, "method": "Learned potentials made this structure. NEP89 quenched the two films, and PET-MAD relaxed them, and then, with every mass set to 25 u, melted the middle of the stack at 5000 K, held it at 3200 K for 4.5 ps, cooled it to 1400 K in 9 ps and then to 100 K, and relaxed it. r²SCAN at 500 eV (PAW, Γ point, dipole correction) then relaxed it for up to 12 steps, towards 0.12 eV/Å. Atoms tagged 0 stayed where the potentials put them, and those tagged 2 moved as one body. The undoped stacks' and crystalline oxides' values were calculated beforehand in the DFT code, with the same PAW files. A threshold shift is the vacuum step of a blank, which is the same stack with a layer of HfO₂, less this stack's.", "check_against_measurements": "This method missed its check: for six elements, differences between mean shifts were 0.32 V off, where 0.25 was allowed and predicting no change gives 0.44. That supports a large change's direction, and not its size. The other quantities are unchecked. No measured shift was compared for Ba. No measured shift was compared for Ca.", "limits": "There is no silicon channel, gate metal or fixed charge, and the layer was put at the interface by hand. The potentials have no explicit long-range electrostatics. PET-MAD's energies favour large dipoles more than r²SCAN's do, so it probably exaggerates differences between layers. The slab's free faces can set its gap. The melt's height is fixed by an assumed volume for each oxide, which the added thickness mostly repeats.", "note": "This is one small glass. Its step scatters from glass to glass by 0.6 to 1.2 V, depending on the layer, so only the mean of many is a prediction. A state's shares are as the DFT code divides it among the atoms, and another division would give other shares.", "zero_of_the_shifts": "The blank only adds HfO₂ to HfO₂, which should shift nothing, yet its vacuum step lies 0.26 ± 0.05 V from that of the stack with no layer, for an unknown cause. So the zero of these shifts is unsure by about that much, and those from the blank were mostly more negative than the measured ones.", "threshold_shift_of_all_cells_V": {"mean": -1.093, "standard_error": 0.077, "cells": 128, "mean_from_the_stack_with_no_layer": -0.828}, "r2SCAN": {"vacuum_step_hafnia_less_silica_eV": 0.375, "slab_gap_eV": 3.408, "highest_filled_state_shares": {"O": 0.95, "Si": 0.0, "Hf": 0.05, "Ca": 0.0, "Ba": 0.0}, "lowest_empty_state_shares": {"O": 0.58, "Si": 0.15, "Hf": 0.01, "Ca": 0.08, "Ba": 0.19}, "threshold_shift_V": -2.065, "largest_force_left_eV_per_angstrom": 0.098, "dopants": {"Ba": {"effective_coordination_number": 4.85, "oxygen_bond_angstrom": 2.682, "share_of_its_oxygens_on_Si": 0.47, "share_of_its_oxygens_on_Hf": 0.6}, "Ca": {"effective_coordination_number": 4.49, "oxygen_bond_angstrom": 2.307, "share_of_its_oxygens_on_Si": 0.75, "share_of_its_oxygens_on_Hf": 0.25}}, "Si_O_Si_bridges": 42, "oxygens_on_one_Si": 12, "O_O_bonds": 0}, "structure_from_the_learned_potentials": {"cell_angstrom": [10.5, 10.5, 29.0], "elements": "O O O O O O O O O Si O O Si Si O Si Si Si O O O O O O O Si O O O O O Si O O O O O O O O O O Si Si Si O Si O O O Si O O O Si Si O O Si Si Si O Si O Si Si O O Si O Si Si O Hf O O O O O O O Hf Hf O O O Hf Hf O Hf O O O Hf Hf O Hf O O O Hf O O O O O O Hf O O O O Hf O O Hf O Hf Hf O O O O Hf O Hf O O O O O Hf O Hf Hf O Hf Hf O Hf O Hf O O Ca O Ca O Ba Ca Ba O Ba Ba O Ca O O O O", "tags": "1001000100101011101011011101100011011110001100100000001011101111101100002221211212211121211222111111121212112122211111221221121112222212212221221111111111111111", "positions_angstrom": [[4.188, 2.359, 12.017], [7.977, 2.748, 6.803], [0.426, 9.484, 7.386], [4.961, 8.649, 10.745], [2.584, 2.646, 5.676], [4.185, 0.449, 6.137], [9.515, 9.741, 5.199], [1.44, 5.546, 9.752], [2.039, 4.202, 7.702], [7.746, 1.691, 7.999], [2.685, 1.905, 10.186], [6.371, 1.012, 7.542], [2.078, 0.67, 9.326], [0.568, 9.525, 5.759], [5.243, 1.062, 13.997], [5.226, 4.734, 9.516], [0.243, 5.659, 13.694], [9.56, 9.828, 8.174], [0.626, 0.58, 9.979], [1.297, 8.131, 5.262], [8.973, 6.006, 9.989], [2.918, 9.775, 9.524], [8.597, 4.931, 5.562], [0.351, 7.556, 10.75], [7.569, 2.199, 9.516], [4.272, 1.995, 10.427], [0.085, 3.268, 6.174], [8.332, 3.773, 11.545], [5.682, 3.894, 13.379], [8.351, 9.051, 7.418], [9.152, 0.88, 8.003], [5.559, 10.349, 6.795], [5.026, 0.653, 9.995], [0.184, 5.26, 11.969], [2.138, 6.81, 7.438], [9.312, 9.262, 9.677], [0.037, 9.673, 12.06], [3.965, 0.256, 17.842], [1.16, 4.46, 14.253], [9.245, 4.48, 8.146], [2.243, 1.184, 7.828], [7.773, 6.522, 7.513], [0.057, 5.986, 10.522], [5.058, 5.298, 12.623], [9.147, 3.828, 6.638], [1.614, 5.299, 5.379], [6.272, 0.333, 15.174], [8.038, 7.598, 5.176], [1.598, 0.23, 5.426], [6.657, 4.666, 8.773], [1.607, 3.85, 6.184], [4.051, 5.562, 8.696], [10.165, 6.702, 6.542], [6.602, 9.758, 5.655], [7.97, 2.324, 11.095], [1.216, 6.734, 6.103], [1.055, 1.546, 12.557], [5.877, 6.585, 13.14], [4.589, 9.624, 9.546], [2.69, 1.112, 6.259], [5.522, 2.294, 12.978], [3.465, 5.336, 12.623], [9.671, 8.649, 11.127], [5.549, 5.243, 11.014], [0.124, 0.745, 11.576], [8.066, 5.465, 8.693], [4.762, 3.209, 9.53], [9.095, 1.21, 11.427], [8.619, 6.443, 6.14], [5.19, 9.317, 8.027], [2.451, 5.576, 8.45], [8.099, 9.102, 5.806], [5.54, 3.973, 22.006], [4.07, 7.474, 23.394], [2.774, 2.227, 23.769], [4.157, 9.223, 19.799], [5.217, 9.223, 23.819], [6.871, 5.727, 20.115], [7.366, 10.038, 14.287], [8.069, 3.975, 21.816], [4.209, 5.704, 19.978], [6.656, 5.723, 22.297], [1.406, 2.226, 22.294], [3.798, 2.3, 16.13], [9.724, 4.144, 18.101], [1.652, 7.352, 18.206], [1.407, 9.225, 22.291], [0.325, 5.761, 18.726], [10.468, 2.223, 23.82], [2.936, 0.424, 19.63], [6.879, 7.492, 18.074], [2.775, 9.228, 23.766], [2.773, 5.729, 23.768], [4.07, 0.473, 23.396], [8.171, 3.958, 19.574], [4.419, 4.159, 17.926], [3.154, 3.95, 19.688], [6.99, 2.338, 20.237], [1.739, 4.158, 18.219], [6.647, 1.683, 16.03], [5.448, 9.207, 18.153], [2.82, 7.475, 21.809], [9.242, 9.443, 19.371], [5.215, 5.723, 23.819], [0.256, 9.422, 16.413], [8.024, 5.726, 23.773], [1.659, 2.314, 20.134], [5.078, 2.08, 17.566], [0.29, 3.976, 22.007], [6.847, 9.142, 20.145], [0.291, 7.476, 22.006], [10.468, 9.225, 23.819], [9.321, 7.475, 23.399], [9.633, 7.31, 18.053], [9.346, 5.744, 20.05], [5.626, 5.751, 18.495], [1.338, 0.473, 18.323], [0.418, 9.034, 18.298], [4.069, 3.973, 23.397], [8.07, 0.475, 21.815], [9.198, 5.574, 14.206], [8.026, 2.227, 23.774], [8.071, 7.474, 21.815], [0.516, 2.395, 18.331], [1.673, 5.737, 20.228], [6.657, 2.225, 22.299], [1.644, 9.152, 20.128], [6.488, 0.493, 18.329], [4.376, 7.362, 18.026], [2.82, 0.475, 21.81], [5.542, 0.475, 22.007], [9.322, 0.474, 23.398], [0.291, 0.475, 22.003], [1.405, 5.727, 22.293], [3.069, 7.463, 19.677], [5.216, 2.224, 23.824], [6.658, 9.225, 22.296], [7.877, 0.516, 19.717], [5.544, 7.474, 22.006], [9.32, 3.974, 23.401], [8.025, 9.227, 23.772], [8.203, 7.542, 19.604], [2.817, 3.975, 21.812], [10.467, 5.725, 23.821], [1.975, 3.527, 12.326], [8.452, 8.022, 11.944], [2.455, 3.986, 16.089], [0.815, 7.145, 13.811], [9.044, 8.184, 15.217], [6.473, 8.895, 12.488], [8.702, 3.376, 15.772], [0.658, 2.38, 16.377], [2.626, 7.77, 12.104], [2.213, 0.393, 15.63], [6.685, 1.788, 11.984], [7.929, 5.724, 12.305], [9.211, 1.927, 19.079], [7.016, 4.223, 17.967], [4.133, 2.163, 19.503], [5.523, 9.696, 16.082]]}, "structure_after_r2SCAN": {"cell_angstrom": [10.5, 10.5, 29.0], "elements": "O O O O O O O O O Si O O Si Si O Si Si Si O O O O O O O Si O O O O O Si O O O O O O O O O O Si Si Si O Si O O O Si O O O Si Si O O Si Si Si O Si O Si Si O O Si O Si Si O Hf O O O O O O O Hf Hf O O O Hf Hf O Hf O O O Hf Hf O Hf O O O Hf O O O O O O Hf O O O O Hf O O Hf O Hf Hf O O O O Hf O Hf O O O O O Hf O Hf Hf O Hf Hf O Hf O Hf O O Ca O Ca O Ba Ca Ba O Ba Ba O Ca O O O O", "tags": "1001000100101011101011011101100011011110001100100000001011101111101100002221211212211121211222111111121212112122211111221221121112222212212221221111111111111111", "positions_angstrom": [[4.241, 2.562, 11.927], [7.977, 2.748, 6.803], [0.426, 9.484, 7.386], [4.971, 8.624, 10.709], [2.584, 2.646, 5.676], [4.185, 0.449, 6.137], [9.515, 9.741, 5.199], [1.442, 5.592, 9.738], [2.039, 4.202, 7.702], [7.746, 1.691, 7.999], [2.724, 1.903, 10.174], [6.371, 1.012, 7.542], [2.093, 0.681, 9.33], [0.568, 9.525, 5.759], [5.176, 1.126, 13.804], [5.218, 4.718, 9.49], [0.219, 5.821, 13.614], [9.56, 9.828, 8.174], [0.639, 0.617, 9.973], [1.297, 8.131, 5.262], [9.002, 6.139, 9.897], [2.933, 9.788, 9.52], [8.597, 4.931, 5.562], [0.396, 7.67, 10.713], [7.552, 2.189, 9.504], [4.307, 2.029, 10.391], [0.085, 3.268, 6.174], [8.368, 3.961, 11.295], [5.702, 4.043, 13.376], [8.351, 9.051, 7.418], [9.152, 0.88, 8.003], [5.559, 10.349, 6.795], [5.051, 0.646, 10.051], [0.144, 5.396, 11.918], [2.138, 6.81, 7.438], [9.289, 9.327, 9.684], [0.016, 9.782, 12.064], [4.144, 0.725, 17.551], [1.125, 4.612, 14.132], [9.245, 4.48, 8.146], [2.243, 1.184, 7.828], [7.773, 6.522, 7.513], [0.062, 6.105, 10.472], [5.047, 5.399, 12.599], [9.147, 3.828, 6.638], [1.614, 5.299, 5.379], [6.341, 0.535, 14.924], [8.038, 7.598, 5.176], [1.598, 0.23, 5.426], [6.657, 4.666, 8.773], [1.607, 3.85, 6.184], [4.051, 5.562, 8.696], [10.165, 6.702, 6.542], [6.602, 9.758, 5.655], [8.008, 2.464, 11.044], [1.216, 6.734, 6.103], [1.148, 1.631, 12.51], [5.878, 6.706, 13.037], [4.598, 9.633, 9.548], [2.69, 1.112, 6.259], [5.537, 2.458, 12.94], [3.457, 5.461, 12.674], [9.696, 8.73, 11.128], [5.482, 5.223, 10.99], [0.162, 0.844, 11.57], [8.066, 5.465, 8.693], [4.775, 3.184, 9.405], [9.17, 1.41, 11.433], [8.619, 6.443, 6.14], [5.19, 9.317, 8.027], [2.451, 5.576, 8.45], [8.099, 9.102, 5.806], [5.668, 4.425, 21.687], [4.199, 7.926, 23.074], [2.903, 2.679, 23.449], [4.271, 9.677, 19.521], [5.345, 9.676, 23.5], [7.002, 6.14, 19.758], [7.426, 10.252, 14.018], [8.198, 4.427, 21.497], [4.345, 6.154, 19.676], [6.785, 6.176, 21.978], [1.534, 2.679, 21.974], [3.995, 2.751, 15.803], [9.803, 4.57, 17.808], [1.757, 7.801, 17.891], [1.536, 9.678, 21.972], [0.424, 6.197, 18.414], [10.597, 2.676, 23.501], [3.085, 0.885, 19.327], [7.006, 7.895, 17.752], [2.904, 9.68, 23.447], [2.902, 6.182, 23.448], [4.199, 0.926, 23.077], [8.25, 4.385, 19.257], [4.448, 4.664, 17.567], [3.252, 4.426, 19.378], [7.126, 2.768, 19.921], [1.816, 4.601, 17.92], [6.726, 1.958, 15.626], [5.599, 9.632, 17.935], [2.949, 7.928, 21.49], [9.359, 9.868, 19.077], [5.344, 6.175, 23.5], [0.337, 9.854, 16.123], [8.153, 6.178, 23.453], [1.795, 2.761, 19.823], [5.241, 2.557, 17.272], [0.418, 4.428, 21.688], [6.953, 9.579, 19.795], [0.42, 7.928, 21.687], [10.597, 9.677, 23.5], [9.45, 7.927, 23.08], [9.738, 7.75, 17.736], [9.473, 6.195, 19.744], [5.706, 6.185, 18.172], [1.49, 0.898, 18.036], [0.535, 9.483, 18.012], [4.198, 4.425, 23.078], [8.199, 0.927, 21.495], [9.179, 5.76, 14.119], [8.155, 2.679, 23.454], [8.2, 7.926, 21.495], [0.642, 2.821, 18.058], [1.802, 6.188, 19.899], [6.786, 2.678, 21.98], [1.768, 9.594, 19.814], [6.652, 0.944, 17.978], [4.485, 7.82, 17.747], [2.948, 0.928, 21.491], [5.671, 0.928, 21.688], [9.451, 0.926, 23.078], [0.42, 0.927, 21.684], [1.534, 6.179, 21.974], [3.17, 7.917, 19.372], [5.345, 2.676, 23.504], [6.787, 9.677, 21.977], [8.007, 0.953, 19.399], [5.673, 7.926, 21.686], [9.449, 4.427, 23.081], [8.154, 9.68, 23.452], [8.324, 7.966, 19.289], [2.946, 4.428, 21.493], [10.596, 6.178, 23.502], [1.966, 3.679, 12.27], [8.479, 8.08, 11.921], [2.645, 4.426, 15.851], [0.826, 7.291, 13.738], [9.115, 8.478, 15.103], [6.479, 8.952, 12.428], [8.838, 3.517, 15.569], [0.839, 2.737, 16.136], [2.661, 7.918, 12.171], [2.381, 0.787, 15.428], [6.748, 2.007, 11.981], [7.924, 5.83, 12.256], [9.31, 2.322, 18.678], [7.019, 4.492, 17.666], [4.261, 2.654, 19.171], [5.645, 9.915, 15.857]]}, "run_times": ["melt and quench of 2 cells with the learned potential PET-MAD, 64 runs (160 atoms): 1,966 to 6,242 s each on 4 vCPUs (AMD EPYC, Intel Xeon).", "r²SCAN relaxation, 128 runs (160 atoms): 118 to 1,112 s each on 16 vCPUs (AMD EPYC, Intel Xeon).", "HSE06 single point, 4 runs (160 atoms): 519 to 1,405 s each on 16 vCPUs (AMD EPYC, Intel Xeon)."]}